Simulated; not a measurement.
{"formula": "K3Y2US6", "space_group": "C2/m", "property": "effective masses", "method": {"name": "r²SCAN+rVV10 without spin–orbit coupling or phonons, as the bare bands' conductivity masses, averaged over each edge's carriers at 300 K", "program": "The DFT code and BoltzTraP2 26.3.1", "known_error": "We have no test on magnets or on bands as narrow as its holes', whose masses depend strongly on the functional, and whose real carriers often hop as small polarons."}, "notes": ["A carrier's mass is the harmonic mean over directions.", "The distance to the next band is the least at one k-point, among the states within 0.1 eV of the edge.", "A density-of-states mass is that of one band with both spins which would hold as many carriers.", "The moments are held in their order, which a real crystal may have lost at 300 K. Another order, even of nearly the same energy, can halve or double a heavy mass.", "Values are capped at 50 mₑ. A heavier mass is only rough, and the interpolation's noise can make it far too light.", "In reality an actinide's 5f bands are much changed by spin–orbit coupling and by correlation, which are left out, so the figures for any edge that is made of them are only a rough guide.", "Coordinates of k are in the reciprocal axes of the conventional cell.", "The remaining notes are on the crystal's structure and ground state.", "A partly filled 5f shell has several states in r²SCAN, and a calculation can end in one that is up to 0.1 eV per atom above the lowest, with another gap and another ranking of the magnetic orders.", "The ground state's moments on uranium are the spins alone, without the orbital moments that spin–orbit coupling brings. The real moments on uranium, and their order, may be quite different, or they may vanish.", "r²SCAN puts the filled 5f levels of uranium too high and the empty ones too low, so the real gap may be much wider than r²SCAN's.", "With spin–orbit coupling a gap in r²SCAN+rVV10 is usually too narrow, so it needn't be nearer the real one than the gap without.", "r²SCAN+rVV10 can choose the wrong magnetic order, or give one to a crystal that really has none."], "caution": "Some of these results are doubtful; see the notes after them.", "values": {"electron_mass_mₑ": 0.48, "electron_masses_by_direction_mₑ": {"along a": 0.4, "along b": 0.41, "normal to the ab plane": 0.71}, "electron_density_of_states_mass_mₑ": 0.75, "effective_density_of_conduction_states_at_300_K_per_cm3": 1.6e+19, "conduction_bottom_at": "zone-boundary point k = (0, 1, 0)", "distance_to_the_next_conduction_band_of_its_spin_eV": 0.45, "distance_to_the_conduction_bottom_of_the_other_spin_eV": 0.17, "hole_mass_mₑ": 12, "hole_masses_by_direction_mₑ": {"along b": 8.1, "along a": 8.1, "normal to the ab plane": "over 50"}, "hole_density_of_states_mass_mₑ": 8.4, "effective_density_of_valence_states_at_300_K_per_cm3": 6.1e+20, "valence_top_at": "near k = (0.67, 0, −0.54)", "distance_to_the_next_valence_band_of_its_spin_eV": 0.0, "distance_to_the_valence_top_of_the_other_spin_eV": 2.61}, "structure": {"cell": {"a": 7.049, "b": 12.209, "c": 7.646, "beta": 107.9}, "sites": [["K", "2a", 0, 0, 0], ["K", "4g", 0, 0.3339, 0], ["Y", "4h", 0, 0.1667, 0.5], ["U", "2d", 0, 0.5, 0.5], ["S", "4i", 0.2288, 0, 0.7061], ["S", "8j", 0.2387, 0.33, 0.7062]], "relaxed_in": "r²SCAN+rVV10", "starting_structure": "a calculated one from the Alexandria database"}, "ground_state": {"method": "r²SCAN+rVV10", "program": "dft", "energy_above_hull_meV_per_atom": 7, "magnetic_order": "ferromagnetic", "kind_of_order_is_decided_in_this_method": false}, "notes_on_the_results": {"notes": ["Spin–orbit coupling, which is left out, takes much of r²SCAN+rVV10's gap, so the real masses may be far from these, and even several times lighter.", "Holes, whose edge lies at a point near k = (0.67, 0, −0.54): 8.06 mₑ along b, 8.14 along a and 190 normal to the ab plane, with a harmonic mean of 11.9. Their density-of-states mass, that of one band with both spins which would hold as many carriers as all their valleys do, is 8.41 mₑ. At the edge's own wavevector, the next band of its spin lies 0.08 eV lower. Among the states within 0.1 eV of the edge, that vertical distance falls to zero. The other spin's edge lies about 2.61 eV lower.", "The gap of these bands, 0.14 eV, is well under HSE06's, 0.99, so their edges may be other states than the real ones, or have other shapes.", "The remaining notes are on the crystal's structure and ground state.", "The magnetic order is undecided, since the lowest states are too close to rank with confidence. The spins lie 7.0 Å or more apart and hardly couple, so they would be paramagnetic at all but the lowest temperatures.", "The gap depends on the order: in r²SCAN+rVV10 and on the same k-points, another state, with opposed spins and no net moment, has a gap that is 0.07 eV wider."]}, "run_times": {"this_property": ["r²SCAN+rVV10 single point with band energies, 7 runs (12 atoms, 192 k-points, spin-polarised): from 52 s (bands at 1 k-point) to 2.6 min (bands at 320 k-points) on 16 vCPUs (Intel Xeon), summing to 12 min.", "BoltzTraP2, band interpolation and Boltzmann transport (12 atoms, 8 bands, 725 irreducible k-points): 31 s on 4 vCPUs (Intel Xeon).", "Together these used 3.2 vCPU-hours."]}}